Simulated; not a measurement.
{"material": "amorphous Si₉₃N₇ at 2.264 g/cm³", "nominal_atomic_percent": {"N": 7.0, "Si": 93.0}, "how_its_cells_were_made": "Learned potentials (NEPs) cooled 6 melts of about 101 atoms (starting temperature 2100 to 2200 K) at 3.6 to 60 K/ps, at the stated density. Of several coolings of each, the amorphous one of lowest energy was annealed by the learned potential PET-MAD. The amorphous ones were 2 from NEP89 and 4 from the NEP fitted to PBEsol. VASP, in r²SCAN+rVV10 without spin, then relaxed each glass's atoms at 0 K. Springs hindered gas molecules from forming while it was hot. The density is an input. So fast a quench leaves far more dangling bonds than a real film has, and the composition may really crystallise or unmix.", "cell": "Number 5 of 6. One cell's values scatter about the glass's.", "atoms_in_the_cell": {"N": 8, "Si": 95}, "structure": {"method": "A learned potential's quench, last relaxed in r²SCAN+rVV10 by our DFT code.", "cubic_cell_side_angstrom": 12.681, "positions_angstrom": {"N": [[1.36, 3.09, 5.87], [3.99, 6.31, 8.61], [4.14, 10.8, 7.11], [2.86, 4.0, 7.98], [5.13, 4.52, 6.38], [2.77, 5.54, 5.46], [0.54, 5.43, 7.1], [11.32, 12.66, 4.25]], "Si": [[9.56, 8.49, 6.88], [4.03, 4.06, 11.85], [11.3, 7.19, 12.24], [8.39, 9.12, 0.49], [4.13, 8.06, 8.89], [12.32, 5.92, 4.06], [11.88, 10.55, 0.75], [2.29, 1.64, 5.52], [5.49, 9.3, 12.22], [10.24, 1.84, 10.7], [0.76, 10.07, 2.51], [4.85, 5.36, 2.78], [8.74, 10.54, 7.52], [5.81, 1.99, 1.91], [0.1, 4.66, 2.09], [11.5, 0.17, 9.53], [1.75, 2.95, 1.77], [9.79, 5.35, 12.07], [11.14, 8.83, 10.46], [1.55, 8.53, 6.09], [0.78, 2.07, 12.43], [8.28, 6.72, 3.93], [3.48, 7.38, 2.77], [4.01, 3.52, 1.49], [1.97, 8.38, 1.26], [11.21, 1.63, 0.21], [8.99, 1.76, 4.18], [10.85, 4.11, 10.28], [4.47, 4.74, 8.04], [6.6, 4.09, 9.01], [6.74, 0.43, 9.27], [10.42, 12.17, 7.48], [1.3, 12.61, 6.79], [3.49, 2.08, 10.51], [10.29, 5.39, 8.3], [2.1, 11.01, 10.5], [5.95, 9.02, 9.94], [0.3, 1.48, 8.17], [7.96, 5.89, 8.21], [11.14, 7.59, 8.45], [9.82, 12.4, 3.31], [8.92, 4.05, 1.24], [8.94, 9.64, 10.86], [6.33, 4.28, 11.36], [12.42, 10.8, 10.9], [7.38, 10.79, 9.33], [7.25, 4.98, 2.78], [8.65, 11.81, 12.16], [2.28, 11.8, 2.8], [1.89, 6.79, 4.56], [10.37, 12.29, 1.03], [8.03, 1.14, 11.14], [8.61, 10.47, 4.0], [3.03, 11.67, 8.22], [3.37, 11.95, 0.75], [11.71, 4.95, 6.33], [0.53, 3.84, 10.79], [0.7, 7.04, 7.8], [12.64, 9.77, 4.78], [10.41, 9.08, 4.81], [7.31, 2.65, 0.14], [4.41, 11.22, 3.75], [10.55, 8.58, 1.27], [6.66, 7.57, 0.72], [4.45, 0.84, 8.79], [8.84, 0.95, 6.39], [5.95, 3.0, 5.99], [0.72, 6.48, 0.46], [3.77, 9.1, 6.87], [7.68, 7.16, 6.22], [1.51, 1.26, 3.37], [10.95, 3.06, 2.09], [2.06, 5.48, 11.45], [12.01, 11.82, 5.67], [4.43, 1.34, 6.43], [2.34, 0.44, 11.67], [10.51, 7.31, 3.33], [4.49, 5.6, 5.18], [1.9, 2.99, 9.09], [12.33, 2.69, 6.13], [1.94, 4.53, 6.59], [11.89, 1.63, 4.0], [5.06, 8.93, 3.62], [6.83, 10.94, 0.6], [5.42, 12.32, 1.9], [6.95, 2.86, 3.84], [5.38, 7.81, 5.67], [2.43, 6.73, 9.47], [7.77, 7.58, 9.91], [7.6, 6.2, 11.76], [3.17, 9.83, 12.38], [7.38, 2.2, 7.74], [7.28, 8.64, 2.87], [5.06, 11.79, 5.94], [7.49, 11.6, 5.85]]}}, "density": {"method": "It's an input.", "g_per_cm3": 2.26}, "pressure": {"method": "The static pressure at that density, in r²SCAN+rVV10 by our DFT code.", "known_error": "It was within 1.5 GPa of VASP's in 19 films. It depends on the quench, and isn't a prediction of a deposited film's stress.", "gpa": -2.6}, "thermal_conductivity": {"method": "Calculated by the harmonic theory of Allen and Feldman, in r²SCAN+rVV10 without spin, by our plane-wave PAW DFT code. That relaxed the cell's atoms again at its volume, to 0.003 eV/Å, and found its force constants by perturbation theory, at 500 eV and the k-point (¼, ¼, ¼). They were interpolated to 4×4×4 wavevectors. The long-ranged forces of the Born charges are left out in this cell, where the filled and empty levels at that k-point, which may be a defect's, lie within 0.5 eV, and the levels there are smeared by 0.05 eV. A mode's diffusivity sums its couplings to the others by the heat flux, and we gave that sum's delta function a Gaussian's standard deviation of 1.1 meV, which is four spacings of the lower half of the modes. The modes have Bose–Einstein statistics, and the structure is frozen at every temperature. Anharmonicity, the long free paths of sound waves, any electrons' heat and a film's interfaces are left out.", "known_error": "It failed its check, and can read far too low. For 17 films of silicon nitride, silicon and carbon at room temperature, it gave a median 0.7 of the measured value, and 0.4 to 1.0 for eight in ten. It told them apart no better than one constant does. Hydrogenated silicon came out at a third of the measured value, and a bulk diamond-like carbon at under a tenth. Three carbon films read 0.8 to 1.5 at room temperature, and 0.4 to 0.9 at 100 K.", "cautions": ["Some of these results are doubtful; see the notes after them."], "at_300_k_w_per_m_k": 0.795, "along_x_y_and_z_at_300_k_w_per_m_k": [0.827, 0.789, 0.767], "by_temperature_w_per_m_k": {"100 K": 0.472, "150 K": 0.627, "200 K": 0.713, "250 K": 0.763, "300 K": 0.795, "400 K": 0.829, "500 K": 0.846, "600 K": 0.855}, "notes_on_the_results": {"cautions": ["In this cell, halving or doubling the Gaussian changes the value at 300 K by 10%.", "In this cell, halving or doubling the Gaussian changes the value at 100 K by 15%."]}}, "run_times": ["r²SCAN+rVV10 relaxation, perturbation theory and Allen–Feldman sums in our DFT code (103 atoms): 1,888 s on 16 vCPUs (AMD EPYC)."]}